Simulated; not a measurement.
{"formula": "ZrS2", "space_group": "P-3m1", "property": "vacancy", "of": {"defect": "Zr vacancy", "charge": 0}, "method": {"name": "r²SCAN+rVV10 supercell, relaxed in a fixed cell", "program": "dft", "known_error": "In 25 pure metals the vacancy's energy was 0.3 eV from the measured one on average and up to 1.1 eV off, and five vacancies other than O's in compounds with a gap were 0.2 to 1.1 eV too low; no alloy or metallic compound was checked, and of magnetic compounds only two oxides, whose O vacancies were 0.3 and 0.9 eV too high."}, "notes": ["Those differ slightly, which adds to the error of any difference between the runs, and can by itself fail a check.", "It is in a supercell of 72 atoms that repeats every 11.7 Å.", "In the compound the chemical potential of Zr is at most its element's, and wherever it is lower, the vacancy costs less by as much.", "Only the neutral defect was calculated, though in a crystal with a gap a charged one may cost less.", "The remaining notes are on the crystal's structure and ground state.", "The gap in r²SCAN+rVV10 is typically 20 to 30% too narrow, by our tests."], "caution": "Some of these results are doubtful; see the notes after them.", "structure": {"cell": {"a": 3.674, "c": 5.862}, "sites": [["Zr", "1a", 0, 0, 0], ["S", "2d", "1/3", "2/3", 0.2461]], "relaxed_in": "r²SCAN+rVV10", "starting_structure": "a calculated one from the Materials Project"}, "values": {"formation_energy_with_its_atom_put_in_its_element_eV": 8.06, "element_as": "ω-Zr (space group P6/mmm, lower in r²SCAN+rVV10 than its usual form)", "change_of_net_moment_muB": 0.0}, "ground_state": {"method": "r²SCAN+rVV10", "program": "dft", "energy_above_hull_meV_per_atom": 0, "magnetic_order": "none"}, "notes_on_the_results": {"notes": ["With no atom moved, it would take 10.80 eV in a run without spin, and perhaps far less with spin.", "Relaxing moves the nearest atoms: 6 S by between 1.64 Å inwards and 0.11 Å outwards. The distances that shorten by 0.4 Å or more, to under 3.6 Å, are 2 S–S from 3.58 to 2.11 Å, 2 S–S from 3.67 to 3.23 Å and 1 S–S from 5.13 to 3.40 Å.", "The crystal's gap in r²SCAN+rVV10 is 1.16 eV, and the vacancy leaves no level deep in it, and no free electrons or holes.", "A learned potential (PET-OMat) gave DFT its first guess. It also pushed the atoms around this vacancy to look for other minima, and the lowest that it reached in that way led DFT to the form that counts. Such a search can miss a still lower one. Four further starting structures for DFT had a new bond or two between the vacancy's anions. Those gave no clearly lower form. Also relaxed: the same site from a starting structure with bonded anions, 0.26 eV higher (its largest move is S's 0.77 Å and its shortest new contact is S–S at 2.12 Å); the same site from a starting structure with bonded anions, 0.67 eV higher (its largest move is S's 0.97 Å and its shortest new contact is S–S at 2.12 Å); the same site from a starting structure with bonded anions, 1.07 eV higher (its largest move is S's 0.82 Å and its shortest new contact is S–S at 2.09 Å); the same site from a starting structure with bonded anions, 1.62 eV higher; the same site from the undistorted crystal, 2.07 eV higher."]}, "run_times": {"this_property": ["The learned potential PET-OMat, relaxations of a supercell with a vacancy (71 atoms, 1 defect position): 45 s on 16 vCPUs (AMD EPYC).", "r²SCAN+rVV10 relaxation in a fixed cell, 9 runs (2×2×2 k-mesh): from 27 s (71 atoms, 6 steps) to 97 s (71 atoms, spin-polarised, 5 steps) on 16 vCPUs, summing to 8.9 min.", "r²SCAN+rVV10 single point, 14 runs (71 atoms): from 19 s (2×2×2 k-mesh) to 58 s (2×2×2 k-mesh, spin-polarised) on 16 vCPUs, summing to 10 min.", "r²SCAN+rVV10 single point, 2 runs (3 atoms): 5 s (288 k-points) and 5 s (192 k-points) on 4 vCPUs (AMD EPYC).", "r²SCAN+rVV10 single point, 2 runs (71 atoms, 2×2×2 k-mesh, spin-polarised): 3.2 to 4.0 min each on 16 vCPUs (AMD EPYC).", "Together these used 7.2 vCPU-hours.", "Its runs, timed or not, include those on the perfect crystal, but not any shared ones behind its element's energy."]}}